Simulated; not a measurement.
{"formula": "HgIn4P4S", "space_group": "R3m", "property": "point defect", "of": {"defect": "Li on Hg's site"}, "method": {"name": "HSE06 supercell at one k-point, with the atoms held where r²SCAN+rVV10 left them after a search in PBEsol, and corrected for its size", "program": "VASP 6.6.1, with our DFT code for the band gap and the permittivities, and pydefect 0.10.1 for the correction"}, "notes": ["Charges from +1 to −1 were calculated, in a supercell of 70 atoms whose images lie 11.0 Å apart. There, at one mean-value k-point, away from Γ, VASP relaxed eight defect structures with PBEsol, and then, with r²SCAN+rVV10, the best at each charge that the defect held. A relaxation stops, often at its first step in the second functional, once it is predicted to gain under 4 meV more in the first or 8 meV in the second, and that gain is counted. One that runs out of steps may have up to 50 meV left. The size correction (after Kumagai and Oba) uses a static permittivity of 13.1 to 15.1 by axis.", "Only the nearest neighbours are listed, so longer bonds may be left out.", "The remaining notes are on the crystal's structure and ground state.", "Without spin–orbit coupling, a narrow gap in r²SCAN+rVV10 of a compound of Sb, Te, Hg or Tl can be too wide as well as too narrow."], "caution": "Some of these results are doubtful; see the notes after them.", "structure": {"cell": {"a": 4.158, "c": 51.099}, "sites": [["Hg", "3a", 0, 0, 0], ["In", "3a", 0, 0, 0.1974], ["In", "3a", 0, 0, 0.3976], ["In", "3a", 0, 0, 0.5969], ["In", "3a", 0, 0, 0.7975], ["P", "3a", 0, 0, 0.0481], ["P", "3a", 0, 0, 0.2474], ["P", "3a", 0, 0, 0.4477], ["P", "3a", 0, 0, 0.8475], ["S", "3a", 0, 0, 0.6455]], "relaxed_in": "r²SCAN+rVV10", "starting_structure": "a calculated one, made by putting other elements into a structure from the Materials Project or the Crystallography Open Database and relaxing it with the learned potential PET-OMat"}, "values": {"host_band_gap_eV": 1.17, "stable_charges": [0, -1], "transition_levels": [{"charges": "0/-1", "above_valence_band_eV": null, "below_conduction_band_eV": null}]}, "ground_state": {"method": "r²SCAN+rVV10", "program": "our DFT code", "energy_above_hull_meV_per_atom": 26, "magnetic_order": "none"}, "notes_on_the_results": {"notes": ["VASP then ran HSE06 on three of the defect's structures and on the perfect cell, with the atoms held. Those are the states that were stable in r²SCAN or might become so, and the hybrid hasn't tested any other charge. The valence-band top is the perfect cell's highest level, moved by r²SCAN's step from its k-point to the true top, and the gap of 1.2 eV is HSE06's by our DFT code. These values leave out spin–orbit coupling, which narrows the ground state's gap by 0.04 eV.", "A carrier is widely spread in the hybrid. In so small a cell its exchange with itself and the size correction then make its level too deep, so that isn't settled. In our tests such acceptors came out 0.15 to 0.35 eV deeper than measured.", "As the Fermi level rises through the gap, the defect's charge goes from 0 to −1. (0/−1) isn't settled, and came out 0.05 eV above the valence-band top and 1.12 eV below the conduction-band bottom. No positive state was found to be stable in the gap (though the crossing (+1/0) lies only 0.14 eV inside the valence band).", "Counting from the valence-band top, the study from r²SCAN+rVV10's energies, in the same gap, has (0/−1) shallow, about 0.035 eV from the valence-band top by a hydrogen-like model.", "At a charge of −1, it has 3 S at 2.45 Å and 1 P at 2.49 Å, where Hg had 1 P at 2.46 Å and 3 S at 2.63 Å, and lies 0.3 Å off the site. At a charge of 0, with one unpaired electron and 54% of the atoms' spin on seven P, it has 3 S at 2.45 Å and 1 P at 2.50 Å, where Hg had 1 P at 2.46 Å and 3 S at 2.63 Å, and lies 0.3 Å off the site.", "At a charge of 0 a carrier has a wide orbital, which in so small a cell gains up to 0.07 eV too much by exchange with itself, so it may be bound that much less."], "on_the_method": {"known_error": "Only two deep acceptors' levels were checked, which were 0.06 and 0.13 eV deeper than measured."}}, "run_times": {"this_property": ["Our DFT code, r²SCAN single point, 2 runs (10 atoms): 12 s (49 k-points) and 19 s (196 k-points) on 4 vCPUs (AMD EPYC).", "Our DFT code, r²SCAN single point with band energies, 2 runs (10 atoms, 121 k-points): 11 s (bands at 3 k-points) and 28 s (bands at 72 k-points) on 4 vCPUs (AMD EPYC).", "Our DFT code, HSE06 single point with band energies (10 atoms, 100 k-points, bands at 1 k-point): 29 min on 16 vCPUs (AMD EPYC).", "Our DFT code, r²SCAN single point with band energies (10 atoms, 100 k-points, bands at 4 k-points): 9 s on 4 vCPUs (AMD EPYC).", "Our DFT code, r²SCAN DFPT Γ-point phonons, permittivity and Born charges with their ground state (10 atoms, 121 k-points, 800-point k-mesh for the density and further k-points of its own for the field's response): 1.8 min on 16 vCPUs (AMD EPYC).", "pydefect, finite-size charge corrections, 12 runs: 2 to 4 s each on 4 vCPUs, summing to 36 s.", "Its runs, timed or not, include those on the perfect crystal, and the semilocal search for the defect's structures."]}}